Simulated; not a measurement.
{"formula": "Ga2Ge2O7", "space_group": "P2_1/c", "property": "point defect", "of": {"defect": "Ge vacancy"}, "method": {"name": "r²SCAN supercell at one k-point, searched from several starting structures in PBEsol, corrected for its size, and set against HSE06's band edges", "program": "VASP 6.6.1, with our DFT code for the band edges and the permittivity, and pydefect 0.10.1 for the correction"}, "notes": ["Charges from +4 to −4 were calculated, in a supercell of 88 atoms whose images lie 10.3 Å apart. There, at one mean-value k-point, away from Γ, VASP relaxed 68 defect structures with PBEsol, and then, with r²SCAN, the best at each charge that the defect held. A relaxation stops, often at its first step in the second functional, once it is predicted to gain under 4 meV more in the first or 8 meV in the second, and that gain is counted. One that runs out of steps may have up to 50 meV left. The size correction (after Kumagai and Oba) uses a static permittivity of 8.3 to 14.1 by axis.", "Only the nearest neighbours are listed, so longer bonds may be left out.", "The remaining notes are on the crystal's structure and ground state.", "The gap in r²SCAN is typically 20 to 30% too narrow, by our tests."], "caution": "Some of these results are doubtful; see the notes after them.", "values": {"stable_charges": null, "transition_levels": null, "formation_energy_with_fermi_level_at_valence_band_top_eV": null, "formation_energy_with_fermi_level_in_mid_gap_eV": null}, "structure": {"cell": {"a": 4.984, "b": 9.688, "c": 5.583, "beta": 103.08}, "sites": [["Ga", "4e", 0.3407, 0.1859, 0.6564], ["Ge", "4e", 0.1577, 0.6033, 0.323], ["O", "2a", 0, 0, 0], ["O", "4e", 0.1005, 0.2186, 0.3253], ["O", "4e", 0.3073, 0.5012, 0.1384], ["O", "4e", 0.42, 0.7096, 0.5006]], "relaxed_in": "r²SCAN", "starting_structure": "a calculated one from the Alexandria database"}, "ground_state": {"method": "r²SCAN", "program": "our DFT code", "energy_above_hull_meV_per_atom": 56, "magnetic_order": "none"}, "notes_on_the_results": {"notes": ["The band edges are HSE06's, by our DFT code, 4.6 eV apart. Aligned by the mean electrostatic potential, HSE06's valence-band top lies 0.83 eV below r²SCAN's, and its conduction-band bottom 0.36 eV above r²SCAN's, whose gap is 3.36 eV with the supercell's settings. Unless it is said below, a deep level stays put while those edges move, so its depth changes by that edge's shift.", "The defect's levels aren't settled, since at a charge of +4 and −3 the whole cell rearranged. Started from the same rearrangement, the perfect supercell falls by 0.21 eV in PBEsol, so at the search's rough settings the crystal itself isn't stable.", "The study goes on without counting those runs of the defect, so none of the numbers below is settled. That leaves no calculated state at a charge of +4, though one there may be stable. It may lie far lower, so any formation energy below may be far too high, and any charge beyond those that were calculated is a guess. Started from the distortion around one of the defect's states, the perfect supercell falls by 0.25 eV in PBEsol, and each state's energy may hold a gain of that kind. As the Fermi level rises through the gap, the defect's charge goes from +3 to +2, then +1, then 0, then −2, then −3, then −4. (+3/+2) lies 0.92 eV above the valence-band top and 3.63 eV below the conduction-band bottom. (+2/+1) lies 1.91 eV above the valence-band top and 2.64 eV below the conduction-band bottom. (+1/0) lies 2.06 eV above the valence-band top and 2.49 eV below the conduction-band bottom. (0/−2) lies 2.50 eV above the valence-band top and 2.05 eV below the conduction-band bottom. It takes more than one electron at once, but there the charge −1 lies 0.07 eV higher, so near that a negative U isn't shown. (−2/−3) lies 3.41 eV above the valence-band top and 1.14 eV below the conduction-band bottom. (−3/−4) lies 3.44 eV above the valence-band top and 1.12 eV below the conduction-band bottom: its hole traps itself on a single O (one with 2 Ga neighbours). That comes from the closed shell's own orbital, counted from the band edge, which avoids the self-interaction that spreads such a carrier. This level moves with that edge, so HSE06's shift is no part of its depth.", "At a charge of −4, its 4 nearest O (at first 1.72 to 1.78 Å away) move by up to 0.6 Å outwards and 0.1 Å inwards. At a charge of −2, one O atom nearby moves 1.2 Å, and then has 1 O at 1.47 Å, while 3 other O atoms move 0.6 to 0.9 Å. At a charge of 0, one O atom nearby moves 3.0 Å, into the empty site, and then has 2 O at 1.40 to 1.51 Å. At a charge of +1, with one unpaired electron and 58% of the atoms' spin on two O, one O atom nearby moves 2.8 Å, into the empty site, and then has 2 O at 1.34 to 1.43 Å. At a charge of +2, one O atom nearby moves 1.6 Å, into the empty site, and then has 2 O at 1.37 to 1.47 Å, while one other O atom moves 1.3 Å towards the site, and 4 atoms have between them formed 3 O–O bonds of 1.37 to 1.47 Å. At a charge of −3 the defect has the trapped hole. 79% of its orbital is on one O, with 11% on another O nearby. The first O's 2 bonds to Ga, of 1.82 Å, lengthen by between 0.08 and 0.22 Å. The angle between those two bonds opens from 148° to 163°.", "Formation energy, not settled: 5.84 eV with the Fermi level in mid-gap (0.95 eV at the valence-band top and −0.52 eV at the conduction-band bottom), under the conditions of growth that favour the defect most, with a chemical potential, counted from the element at 0 K, of −3.25 eV for Ge, in equilibrium with O₂ gas at 1000 K and 1 bar and solid GeO₂ from the Materials Project. Under the conditions that favour it least, it costs 3.25 eV more. Where the energy is below zero, the defect would form until it had moved the Fermi level. These energies put the crystal 56 meV per atom above its competing phases of other formulas, so it is taken as level with them, which narrows the chemical potentials' range or fixes them.", "At a charge of −2 the defect can capture a hole from the valence-band top, which frees 2.43 eV. Its luminescence isn't settled, since its levels aren't, so these numbers are only for information. The atoms then move, by 3.9 amu^½ Å in mass-weighted distance, and give 1.07 eV to phonons, so the emission peaks at 1.36 eV. Of that relaxation, 0.37 eV is the correction for the cell's size, mostly for the ions' polarisation beyond it. The motion and its forces are only those within the cell. By the forces that set off that motion, the phonons' mean energy is 37 meV, and so the Huang–Rhys factor is 28. That makes the band 0.47 eV wide at half its height in the cold, and 0.60 eV at 300 K. The two states' parabolas cross 0.44 eV up, which is the classical barrier to capture without light. Any error in HSE06's gap passes into these energies. This capture is at the level (−1/−2), 2.43 eV above the valence-band top and 2.12 eV below the conduction-band bottom. That isn't among the levels above, since the state at a charge of −1 misses being stable by 0.07 eV where it comes nearest. In that state, with one unpaired electron and 95% of the atoms' spin on two O, one O atom nearby moves 1.1 Å, and then has 1 O at 1.33 Å, while 5 other O atoms move 0.5 to 0.8 Å.", "At a charge of +4, +3, +2, +1, 0, −2 and −3 at least one starting structure didn't settle, or rearranged the whole cell, and is left out. At a charge of −2 or above, the vacancy's holes can bond the anions around it in many ways. So further starting structures brought those anions together, or moved one towards the empty site. The most promising new structures, if any, were also relaxed in r²SCAN, and count where it finds them clearly lower. A still lower one isn't ruled out.", "These further numbers aren't settled. States at a charge of +4 and −3 aren't counted, since the whole cell rearranged. If they are counted, then by r²SCAN's own states, at +4, +3, +2, +1, 0, −1, −2, −3 and −4, without the trapped one, (+4/+2) lies 0.93 eV above the valence-band top, and the uncounted state at a charge of −3 misses being stable by 0.10 eV. A rearranged cell's energy may include the 0.21 eV that the perfect supercell gains too.", "The remaining notes are on the crystal's structure and ground state.", "Another structure of this formula, one built by analogy in space group C2/c, lies 20 meV per atom below the crystal."], "on_the_method": {"known_error": "This sort of defect wasn't checked systematically, but donors' levels deeper than 0.1 eV were 0.4 eV from measured ones on average, and anion vacancies' 0.6 eV; formation energies were 0.5 eV off for Schottky and Frenkel pairs, nearly all in halides, and a like calculation of neutral oxygen vacancies was 0.8 eV off."}}, "run_times": {"this_property": ["Our DFT code, r²SCAN single point (22 atoms, 40 k-points): 13 s on 4 vCPUs (AMD EPYC).", "Our DFT code, HSE06 single point with band energies (22 atoms, 24 k-points, bands at 2 k-points): 76 s on 16 vCPUs (AMD EPYC).", "Our DFT code, r²SCAN single point with band energies (22 atoms, 90 k-points, bands at 4 k-points): 9 s on 16 vCPUs (AMD EPYC).", "Our DFT code, r²SCAN DFPT Γ-point phonons, permittivity and Born charges with their ground state (22 atoms, 40 k-points, further k-points of its own for the field's response): 81 s on 16 vCPUs (AMD EPYC).", "pydefect, finite-size charge corrections, 70 runs: 2 to 6 s each on 4 vCPUs, summing to 3.1 min.", "Its runs, timed or not, include those on the perfect crystal, and any on an element, but not those behind its hull of competing phases."]}}